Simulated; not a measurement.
{"material": "amorphous La₄₄Ca₃₀Ti₂₆", "nominal_atomic_percent": {"Ca": 30.0, "La": 44.0, "Ti": 26.0}, "how_its_cells_were_made": "The learned potential PET-MAD-S 1.6 cooled 6 melts of about 100 atoms (starting temperature 1600 to 1800 K) at 17 to 20 K/ps, with its pressure corrected to DFT's, to 45% of their starting temperature, and then to 300 K in a few ps. VASP, in r²SCAN at one k-point, without spin, then relaxed each glass's atoms and volume at 0 K. So fast a quench leaves more disorder than a real glass has, and the composition may really crystallise or unmix.", "caution": "Some of these results are doubtful; see the notes after them.", "cell": "Number 3 of 6. One cell's values scatter about the glass's.", "atoms_in_the_cell": {"Ca": 30, "La": 44, "Ti": 26}, "structure": {"method": "A learned potential's quench, relaxed in r²SCAN by VASP.", "cubic_cell_side_angstrom": 14.991, "positions_angstrom": {"Ca": [[14.25, 2.72, 5.75], [11.74, 14.39, 0.85], [10.36, 12.09, 3.6], [12.07, 0.17, 4.63], [8.37, 0.9, 3.36], [14.63, 12.86, 9.85], [3.66, 6.68, 4.14], [5.14, 1.24, 0.86], [14.89, 12.16, 3.7], [12.08, 12.12, 13.02], [1.99, 9.57, 4.73], [4.74, 8.22, 10.14], [1.95, 7.19, 12.86], [12.48, 12.22, 6.76], [13.68, 0.38, 12.25], [9.26, 4.77, 2.71], [9.39, 8.42, 4.02], [8.84, 14.35, 6.72], [2.77, 2.85, 6.33], [3.34, 5.6, 0.82], [10.22, 12.76, 9.72], [6.77, 4.44, 14.96], [14.79, 9.62, 7.46], [8.18, 5.96, 6.6], [12.55, 2.81, 1.99], [9.04, 10.53, 7.02], [6.66, 4.86, 10.84], [11.42, 7.58, 7.56], [6.47, 7.74, 2.08], [3.65, 3.66, 12.72]], "La": [[5.17, 13.74, 7.36], [0.22, 13.31, 0.19], [12.98, 8.83, 4.22], [14.37, 7.25, 10.3], [5.61, 8.97, 6.29], [6.77, 14.24, 10.17], [4.68, 5.65, 7.51], [0.27, 5.3, 3.13], [12.2, 5.46, 4.7], [0.44, 1.24, 8.94], [5.58, 7.74, 13.62], [0.73, 8.59, 1.58], [12.14, 10.0, 10.17], [4.31, 1.86, 9.46], [6.58, 11.79, 4.16], [5.93, 3.89, 3.93], [9.19, 6.97, 13.72], [9.14, 10.37, 0.36], [1.52, 1.43, 14.58], [6.57, 1.1, 12.74], [13.16, 4.61, 8.67], [8.67, 2.12, 9.76], [4.65, 0.26, 4.32], [6.83, 11.02, 10.05], [9.24, 2.07, 14.8], [0.6, 0.67, 3.12], [10.27, 3.11, 6.45], [9.93, 0.25, 12.22], [7.94, 13.64, 0.38], [3.23, 11.27, 7.63], [2.43, 3.04, 2.91], [8.52, 7.87, 10.02], [12.83, 10.58, 1.19], [14.93, 3.76, 11.41], [12.01, 7.27, 1.49], [1.43, 14.1, 6.5], [0.82, 10.53, 13.48], [11.98, 0.78, 8.48], [6.6, 2.45, 6.66], [2.21, 5.31, 9.5], [12.87, 8.13, 13.29], [0.67, 6.28, 6.27], [14.4, 4.75, 14.58], [1.77, 10.08, 10.38]], "Ti": [[9.95, 9.64, 12.34], [6.12, 12.43, 13.02], [4.96, 12.9, 1.92], [11.59, 2.78, 10.84], [3.78, 12.83, 14.34], [2.79, 14.17, 9.84], [11.09, 4.79, 14.7], [8.76, 12.06, 12.52], [3.89, 14.95, 12.39], [1.79, 1.13, 11.47], [7.22, 9.83, 12.88], [10.29, 4.95, 9.73], [4.1, 12.43, 11.26], [3.3, 12.5, 4.01], [12.2, 5.1, 12.01], [5.64, 10.71, 0.26], [2.75, 14.13, 1.71], [2.63, 11.4, 1.44], [3.48, 9.04, 0.4], [11.09, 7.27, 11.04], [4.42, 10.2, 2.78], [9.72, 4.11, 12.3], [4.25, 10.43, 12.97], [1.78, 13.47, 12.35], [11.93, 2.81, 13.5], [2.72, 7.97, 7.65]]}}, "density": {"method": "The volume that VASP's r²SCAN gave after the learned potential's quench.", "known_error": "Against 31 measured amorphous metals it was 3% high on average, and its root-mean-square error in a change was 9%.", "g_per_cm3": 4.22}, "resistivity": {"method": "Calculated by the Kubo–Greenwood formula, in r²SCAN without spin, by our plane-wave PAW DFT code, at 500 eV on a shifted 3×3×3 mesh. The formula's delta function is broadened to a half-width of 0.1 eV at 1/e of its height. The conductivity is averaged over the axes. The structure is VASP's relaxed one, with no thermal motion, so the temperature enters only by the Fermi function. Spin–orbit coupling, localisation beyond the cell, and a real sample's impurities, voids and surfaces are left out.", "known_error": "It narrowly missed our bar on 93 measured amorphous metals with under 40% of Mn, Fe and Co. It was about 10% low on average, and the root-mean-square error of the logarithm was 26% (32% among films), against 53% for one constant. By a split made afterwards, the 71 that are based on transition metals give 21% against 28%, with 83% of clearly different pairs in the right order, where our bar is 85%. All ten that measure over 300 µΩ cm came out at 0.4 to 0.7 of that. Only one of the 93 held nitrogen, and none was a boride or phosphide of an early transition metal.", "cautions": ["Some of these results are doubtful; see the notes after them."], "at_300_k_microohm_cm": 196.0, "at_other_broadenings_microohm_cm": {"0.05 eV": 207.0, "0.2 eV": 186.0, "0.4 eV": 177.0}, "notes_on_the_results": {"cautions": ["In this cell, the program found no broadening at which the conductivity is level at 300 K.", "Among the checked alloys that were calculated at 100 to 200 µΩ cm, one constant did as well as this method (22%), so a small difference from another such alloy may not be real."]}}, "density_of_states": {"method": "Our sums over the same levels, in r²SCAN without spin, by our plane-wave PAW DFT code, each broadened by exp(−x²/s²) with s = 0.15 eV, and counting both spins.", "known_error": "It wasn't checked against measurements. A measured Sommerfeld coefficient is larger than the bare one, by the electrons' coupling to vibrations and spins.", "at_the_fermi_level_per_ev_and_atom": 1.2}, "notes_on_the_results": {"caution": ["Some or all of this alloy's cells have partly unmixed, into domains about as wide as a cell. So the values can depend on the cell's size, and needn't be a uniform glass's."]}, "run_times": ["r²SCAN ground state and Kubo–Greenwood sums in our DFT code (100 atoms): 452 s on 60 vCPUs (Intel Xeon)."]}